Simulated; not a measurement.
{"formula": "PtAg2Au", "space_group": "C2/m", "property": "optical response and colour of a metal", "method": {"name": "r²SCAN", "program": "dft", "known_error": "In our tests on 21 metals, its reflectance near 633 nm missed the measured one by 4 percentage points in the median, but by 19 to 28 in copper, TiN and AuAl₂, and in an earlier test by 38 in VN."}, "notes": ["The spectrum is that of independent particles, without local fields or spin–orbit coupling. The free electrons' damping isn't calculated, but taken as 0.1 eV. The transitions between bands are smeared by 0.1 eV, and their lifetimes, which would smooth peaks and dips, are left out.", "A reflectance is a flat surface's at normal incidence, and the colour is that of its mirror reflection in daylight. They and ε are means over polarisations. The film is free-standing and has that mean ε, and the sunlight is AM1.5G. The sphere is far smaller than the wavelength, and a value for a range is a mean over photon energy.", "r²SCAN puts the filled d bands of Ag and Au too high, so any transitions from them begin too low, in a true metal by some tenths of an eV.", "The lowest plasmon is taken as the first energy at which ε₁ rises through zero with an ε₂ under 2, or under 5 if that zero is sharp."], "structure": {"cell": {"a": 9.6, "b": 2.876, "c": 4.909, "beta": 100.36}, "sites": [["Pt", "2a", 0, 0, 0], ["Ag", "4i", 0.2524, 0, 0.7535], ["Au", "2d", 0, 0.5, 0.5]], "relaxed_in": "r²SCAN", "starting_structure": "a calculated one from the Alexandria database"}, "values": {"unscreened_plasma_energy_of_free_electrons_eV": 6.91, "least_unscreened_plasma_energy_over_polarisations_eV": 6.61, "polarisation_of_plasmon_and_onset": "none, as they are those of the mean ε", "lowest_plasmon_eV": null, "interband_onset_eV": null, "reflectance_percent": {"450 nm": 50, "550 nm": 57, "633 nm": 61, "650 nm": 62}, "permittivity_at_633_nm": {"ε1": -7.5, "ε2": 14}, "interband_ε2": {"0.5 eV": 30, "0.75 eV": 17, "1 eV": 12, "1.25 eV": 14, "1.5 eV": 18, "2 eV": 13, "3 eV": 9.9, "5 eV": 5.2}, "plasmonic_quality_−ε1/ε2_at_633_nm": 0.53, "colour_CIELAB": {"L*": 80, "a*": 1, "b*": 6, "C*": 6}, "sunlight_absorbed_by_an_opaque_piece_percent": 33, "daylight_through_a_10_nm_film_percent": 32, "width_of_hyperbolic_range_eV": 0.0, "absorption_of_a_small_sphere_in_water_um2_per_um3": {"400 to 700 nm": 22, "700 to 1350 nm": 5.4}, "mean_interband_ε2_from_800_to_2500_nm": 16}, "ground_state": {"method": "r²SCAN", "program": "dft", "energy_above_hull_meV_per_atom": 29, "magnetic_order": "none"}, "notes_on_the_results": {"notes": ["The free electrons' plasma energy is 6.91 eV (7.1 at 3° from c, 7.0 along b and 6.6 nearly perpendicular to the bc plane). The mean ε₁ first rises through zero at 7.03 eV, but with an ε₂ of 3.5 that is too damped to count as a plasmon. With such a loss a zero counts only if its width is under a fifth of its energy, and this one's width is more than that energy. The mean ε has no plasmon up to 24 eV.", "Up to 8 eV, the mean ε₂ of the transitions between bands has a local peak of 18 at 1.5 eV. It is already over 1 at 0.3 eV, the lowest energy that is looked at, so no onset is given.", "The absorption of a small sphere of it in water has no strong, clear peak between 0.5 and 5 eV, but rises to 83 μm² per μm³ by 5 eV. The sphere's plasmon needs ε₁ near −3.5 and a small ε₂.", "From 5.88 eV to 7.30 eV, ε₁ is negative for one polarisation and positive for another. But to count as hyperbolic it has to be larger in size than ε₂ in both, and no such range is 0.05 eV wide. Within that stretch it comes nearest at 6.84 eV, where ε is −0.25 + 3.9i at 10° from c and 0.26 + 3.3i nearly perpendicular to the bc plane."]}, "run_times": {"this_property": ["r²SCAN single point with independent-particle optics (4 atoms, 972 k-points, 66 bands, k·p interpolation between the k-points): 79 s on 4 vCPUs (AMD EPYC)."]}}